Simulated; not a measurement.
{"formula": "Sc2IrGa8", "space_group": "P4/mmm", "property": "electric field gradients and quadrupole couplings", "method": {"name": "r²SCAN", "program": "dft", "known_error": "In our tests on 74 crystals, 83 quadrupole couplings of various elements lay typically 10% from the measured ones, and within 25% four times in five, though small ones can be far off."}, "notes": ["Spin–orbit coupling is left out, which can move the gradients at and beside Ir. In our tests it moved some heavy elements' by next to nothing, and Bi's in Bi₂Se₃ by over half."], "caution": "Some of these results are doubtful; see the notes after them.", "values": {"sites": null}, "structure": {"cell": {"a": 4.166, "c": 10.764}, "sites": [["Sc", "2g", 0, 0, 0.3123], ["Ir", "1a", 0, 0, 0], ["Ga", "2e", 0, 0.5, 0.5], ["Ga", "2h", 0.5, 0.5, 0.3084], ["Ga", "4i", 0, 0.5, 0.1298]], "relaxed_in": "r²SCAN", "starting_structure": "a calculated one from the Alexandria database"}, "ground_state": {"method": "r²SCAN", "program": "dft", "energy_above_hull_meV_per_atom": 1, "magnetic_order": "none"}, "notes_on_the_results": {"notes": ["The gradients are for atoms at rest. Vzz is the tensor's principal value of largest size, in 10²¹ V/m², and η its asymmetry. C_Q is the size of eQVzz/h, for ¹⁹¹Ir, which has spin 3/2 and Q = +816 mb (Stone, IAEA, INDC(NDS)-0833, 2021). A site's number counts its element's sites in the structure's order. None is given as a value, since a gradient at Ir didn't settle.", "The gradient at Ir didn't settle, since its Vzz of about +3.42 changes by 0.88 on a coarser mesh of k-points.", "Vzz at other sites: Sc −0.36, Ga1 +7.21, Ga2 +4.37, Ga3 +12.7.", "At another element's site that isn't called unsure, a coarser mesh of k-points may change the gradient by up to a quarter, or by 0.04 × 10²¹ V/m² where it is small."]}, "run_times": {"this_property": ["r²SCAN single point with electric field gradients (11 atoms, 968 k-points, 800 eV cutoff): 42 s on 16 vCPUs (Intel Xeon).", "r²SCAN single point with electric field gradients (11 atoms, 486 k-points, 800 eV cutoff): 59 s on 4 vCPUs (AMD EPYC).", "Together these used 15 vCPU-minutes."]}}